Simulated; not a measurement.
{"formula": "Pd6In2P", "space_group": "P-62m", "property": "optical response and colour of a metal", "method": {"name": "r²SCAN", "program": "dft", "known_error": "In our tests on 21 metals, its reflectance near 633 nm missed the measured one by 4 percentage points in the median, but by 19 to 28 in copper, TiN and AuAl₂, and in an earlier test by 38 in VN."}, "notes": ["The spectrum is that of independent particles, without local fields or spin–orbit coupling. The free electrons' damping isn't calculated, but taken as 0.1 eV. The transitions between bands are smeared by 0.1 eV, and their lifetimes, which would smooth peaks and dips, are left out.", "A reflectance is a flat surface's at normal incidence, and the colour is that of its mirror reflection in daylight. They and ε are means over polarisations. The film is free-standing and has that mean ε, and the sunlight is AM1.5G. The sphere is far smaller than the wavelength, and a value for a range is a mean over photon energy.", "The lowest plasmon is taken as the first energy at which ε₁ rises through zero with an ε₂ under 2, or under 5 if that zero is sharp."], "values": {"unscreened_plasma_energy_of_free_electrons_eV": 4.67, "least_unscreened_plasma_energy_over_polarisations_eV": 4.26, "polarisation_of_plasmon_and_onset": "along c", "lowest_plasmon_eV": null, "interband_onset_eV": null, "reflectance_percent": {"450 nm": 53, "550 nm": 62, "633 nm": 59, "650 nm": 57}, "permittivity_at_633_nm": {"ε1": 0.51, "ε2": 29}, "interband_ε2": {"0.5 eV": 47, "0.75 eV": 30, "1 eV": 17, "1.25 eV": 15, "1.5 eV": 18, "2 eV": 28, "3 eV": 9.0, "5 eV": 6.3}, "colour_CIELAB": {"L*": 82, "a*": -4, "b*": 8, "C*": 9}, "sunlight_absorbed_by_an_opaque_piece_percent": 42, "daylight_through_a_10_nm_film_percent": 21, "width_of_hyperbolic_range_eV": 0.0, "absorption_of_a_small_sphere_in_water_um2_per_um3": {"400 to 700 nm": 19, "700 to 1350 nm": 6.8}, "mean_interband_ε2_from_800_to_2500_nm": 23}, "structure": {"cell": {"a": 7.025, "c": 3.369}, "sites": [["Pd", "3f", 0.2407, 0, 0], ["Pd", "3g", 0.6147, 0, 0.5], ["In", "2c", "1/3", "2/3", 0], ["P", "1b", 0, 0, 0.5]], "relaxed_in": "r²SCAN", "starting_structure": "a calculated one from the Alexandria database"}, "ground_state": {"method": "r²SCAN", "program": "dft", "energy_above_hull_meV_per_atom": 47, "magnetic_order": "none"}, "notes_on_the_results": {"notes": ["The free electrons' plasma energy is 4.67 eV (4.3 across c and 5.4 along c). The plasmon is given for light polarised along c, where the crystal conducts best. That polarisation's ε₁ first rises through zero at 1.43 eV, but with an ε₂ of 11 that is too damped to count as a plasmon. That polarisation has no plasmon up to 24 eV.", "Up to 8 eV, the mean ε₂ of the transitions between bands has a local peak of 29 at 2.0 eV. For light polarised along c, the ε₂ of the transitions between bands is already over 1 at 0.3 eV, the lowest energy that is looked at, so no onset is given.", "At 633 nm, depending on the polarisation, it reflects 61% across c and 55% along c, a contrast of 6 points.", "The absorption of a small sphere of it in water has no strong, clear peak between 0.5 and 5 eV, but rises to 69 μm² per μm³ by 5 eV. The sphere's plasmon needs ε₁ near −3.5 and a small ε₂.", "From 5.24 eV to 6.46 eV, ε₁ is negative for one polarisation and positive for another, and that is the widest of several such stretches. But to count as hyperbolic it has to be larger in size than ε₂ in both, and no such range is 0.05 eV wide. Within that stretch it comes nearest at 5.80 eV, where ε is −0.42 + 5.3i across c and 0.77 + 5.4i along c."]}, "run_times": {"this_property": ["r²SCAN single point with independent-particle optics (9 atoms, 468 k-points, 145 bands, k·p interpolation between the k-points): 3.9 min on 4 vCPUs (Intel Xeon)."]}}